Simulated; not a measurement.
{"formula": "FeP3O11", "space_group": "C2/c", "property": "magnetic ground state among collinear orders", "method": {"name": "r²SCAN+U (U = 2.5 eV on Fe)", "program": "dft", "known_error": "On oxides and halides with a U in our tests, it told rightly whether a magnet has a net moment or is an antiferromagnet in 158 of 184, missed measured ordered moments by 0.3 μB on average, and gave an order to 10 of 11 that really have none. Its competing phases and elements may have used one too. Put on one zero, their energies agreed within 0.13 meV per atom in nine of ten, but about one magnetic run in fifty ended in another state."}, "notes": ["The moments are spins alone, and a site's is that within a sphere whose radius is about 0.4 of its atom's shortest bond.", "A label such as O3 counts that element's sites, in the structure's order.", "In our tests on oxides, the gap in r²SCAN with a U missed measured ones by 0.5 eV on average, and was about as often too wide as too narrow."], "caution": "Some of these results are doubtful; see the notes after them.", "values": {"magnetic_order": "antiferromagnetic", "kind_of_order_is_decided_in_this_method": true, "net_moment_μB_per_formula_unit": 0.0, "site_moments_μB": {"Fe": [4.1, -4.1], "O3": [0.06, -0.06], "O5": [0.05, -0.05], "O6": [0.06, -0.06]}, "list_of_orders": [{"order": "the ground state's order (spins opposed in all of the Fe–Fe pairs at 5.95 Å, all at 6.29 Å and none at 7.18 Å)", "energy_meV_per_magnetic_atom": -9.6}, {"order": "spins opposed in all of the Fe–Fe pairs at 5.95 Å, none at 6.29 Å and all at 7.18 Å", "energy_meV_per_magnetic_atom": -6.4}, {"order": "spins opposed in half of the Fe–Fe pairs at 5.95 Å, half at 6.29 Å and all at 7.18 Å", "energy_meV_per_magnetic_atom": -4.9}, {"order": "spins opposed in half of the Fe–Fe pairs at 5.95 Å, half at 6.29 Å and none at 7.18 Å", "energy_meV_per_magnetic_atom": -4.8}, {"order": "parallel spins", "energy_meV_per_magnetic_atom": 0}]}, "structure": {"cell": {"a": 12.138, "b": 7.691, "c": 9.077, "beta": 108.86}, "sites": [["Fe", "4c", 0.25, 0.25, 0], ["P", "4e", 0, 0.6806, 0.25], ["P", "8f", 0.1651, 0.4097, 0.2941], ["O", "4e", 0, 0.1815, 0.25], ["O", "8f", 0.0775, 0.4506, 0.686], ["O", "8f", 0.0781, 0.2224, 0.8858], ["O", "8f", 0.083, 0.29, 0.3632], ["O", "8f", 0.2179, 0.3085, 0.1955], ["O", "8f", 0.241, 0.5023, 0.9379]], "relaxed_in": "r²SCAN+U (U = 2.5 eV on Fe)", "starting_structure": "a calculated one from the Alexandria database"}, "ground_state": {"method": "r²SCAN+U", "program": "dft", "energy_above_hull_meV_per_atom": 129}, "notes_on_the_results": {"notes": ["By their coarse meshes of k-points, the list's energies can be several meV off.", "Spins are opposed in all of the Fe–Fe pairs at 5.95 Å and in all at 6.29 Å. The spins form alternating (001) layers, 4.3 Å apart.", "This is the lowest state found from seven collinear starts. The list's distances and energies, per Fe, are from rougher runs with fewer k-points, on the structure relaxed from parallel spins. With the full k-points, and relaxed only where that promised a gain, this state lies 9.6 meV per Fe below parallel spins. Relaxing this order promised next to no gain, so its structure is the one to which the parallel start relaxed. The list leaves out further states, from −3.4 up."]}}